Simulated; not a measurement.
{"material": "AlN with Lu on 16.7% of the cation sites, as a (0001) film at -3% biaxial strain", "series": ["AlN with 8 X on cation sites, in a cell of 48 formula units, as a film at -3% strain: the element X changes", "AlN with n Lu on cation sites, in a cell of 48 formula units, as a film at -3% strain: the number n changes", "AlN with 8 Lu on cation sites, in a cell of 48 formula units, as a film: the strain changes"], "method": "Plane-wave PAW DFT in our DFT code, with static nuclei, in a neutral periodic cell of 48 formula units, Al40Lu8N48. Structures were searched with the learned potential PET-MAD, which also proposed the steps, and relaxed on r²SCAN+rVV10's forces at the k-point (¼, ¼, ¼). Values in r²SCAN, PBEsol and LDA are each relaxed again in that functional, on its own lattice, and HSE06's are single points on the r²SCAN+rVV10 structures. Energies, gaps and charges are taken on four k-points that include Γ, after a search for lower electronic states, which also tries spin in the main method, and in the others if the gap is narrow. A gap is between the last filled and the first empty level there, a defect's included. The smooth cutoff is centred at 570 eV, or 510 eV in HSE06. The film is a bulk cell with no surfaces, whose plane is held at this strain from the same composition's stress-free wurtzite phase (positive is tensile). Its height is free. The cations are in one fixed quasi-random arrangement. Coordinations are Hoppe's effective ones, with their weighted bond lengths. The layered structure is the wurtzite's own cell, relaxed with each column's mean buckling held at zero, so it needn't be a minimum. Two cells' levels are lined up by the mean electrostatic potential at their N atoms. There is no vibrational, surface or interface energy.", "known_errors": ["The checks against measurements give mean differences, for r²SCAN+rVV10 unless another method is named. Our marks were set beforehand. A value's is in brackets, and changes between compositions or stresses have to be within 50% of their size, with 80% going the right way.", "The lattice constant a, against AlScN and GaScN films: 0.8% off on 13 values (mark 1%); the changes are 31% off; 9 of 9 go the right way. This met our marks.", "The ratio c/a, against AlScN, AlBN, GaScN and ZnMgO films: 0.9% off on 20 values (mark 1.5%); the changes are 33% off; 12 of 12 go the right way. This met our marks.", "The HSE06 gap, against AlScN, AlBN, AlYN and ZnMgO films: 12% off on 13 values (mark 10%); the changes are 39% off; 7 of 8 go the right way. This missed our marks.", "The dopant's share past which rock salt is lower than wurtzite, against where it first appears in films: 33% off on 4 values (mark 25%). This missed our marks. It's 49% against 35 to 40% in AlScN, 37% against 58% in ZnMgO, and 19% against 30% in AlCrN.", "Other dopants weren't checked, nor the effects of vacancies or strain.", "VASP's r²SCAN+rVV10 differs by 1% on 7 energies (of 339 meV per formula unit on average).", "In undoped crystals, on 33 energies (of 350 meV per formula unit on average), the differences from the RPA are 3% for r²SCAN+rVV10, 5% for r²SCAN, 9% for PBEsol, 6% for LDA and 4% for HSE06.", "A doped cell's stress-free phases are searched twice, the second time harder. So a lower form may remain.", "Another quasi-random arrangement of the dopants changed 36 energies between phases by 5% on average, and 27 meV per formula unit at most."], "energy_over_the_wurtzite_phase_meV_per_formula_unit": {"layered hexagonal (held flat)": {"r²SCAN+rVV10": 618.0, "r²SCAN": 612.5, "PBEsol": 578.1, "LDA": 596.0, "HSE06": 614.3, "methods_agree_on_the_sign": "yes"}}, "lowest_of_these": {"r²SCAN+rVV10": "wurtzite", "r²SCAN": "wurtzite", "PBEsol": "wurtzite", "LDA": "wurtzite", "HSE06": "wurtzite"}, "changes": {"from": "AlN with Lu on 16.7% of the cation sites, as a (0001) film at 0% biaxial strain", "the layered hexagonal (held flat) phase's energy over the wurtzite phase's, in meV per formula unit": {"r²SCAN+rVV10": 236.6, "r²SCAN": 225.8, "PBEsol": 237.9, "LDA": 250.2, "HSE06": 226.9, "methods_agree_on_the_sign": "yes"}, "the wurtzite phase's gap, in eV": {"r²SCAN+rVV10": 0.15, "r²SCAN": 0.15, "PBEsol": 0.12, "LDA": 0.12, "HSE06": 0.15, "methods_agree_on_the_sign": "yes"}, "the wurtzite phase's last filled and first empty levels, in eV": {"HSE06": [0.0, 0.15]}}, "phases": {"wurtzite": {"search": "PET-MAD relaxed 17 starts, of which 17 kept this phase, and r²SCAN+rVV10 refined 1.", "r²SCAN+rVV10": {"a_A": 3.111, "c_A": 5.168, "c_over_a": 1.661, "mean_u": 0.3757, "least_and_most_buckling_of_a_column_A": [0.37, 0.75], "volume_per_cation_site_A3": 21.65, "by_element": {"Al": {"coordination": 4.0, "bond_A": 1.879, "bader_charge_e": 2.5}, "Lu": {"coordination": 4.0, "bond_A": 2.122, "bader_charge_e": 1.91}, "N": {"coordination": 3.7, "bond_A": 1.897, "bader_charge_e": -2.4}}, "mean_stress_in_the_plane_GPa": -12.4}, "r²SCAN": {"a_A": 3.115, "c_A": 5.175}, "PBEsol": {"a_A": 3.118, "c_A": 5.176}, "LDA": {"a_A": 3.093, "c_A": 5.134}, "gap_eV": {"r²SCAN+rVV10": 4.3, "r²SCAN": 4.32, "PBEsol": 3.63, "LDA": 3.87, "HSE06": 5.07}}, "layered hexagonal (held flat)": {"r²SCAN+rVV10": {"a_A": 3.111, "c_A": 4.929, "c_over_a": 1.585, "mean_u": 0.5, "least_and_most_buckling_of_a_column_A": [0.0, 0.0], "volume_per_cation_site_A3": 20.65, "by_element": {"Al": {"coordination": 3.2, "bond_A": 1.778, "bader_charge_e": 2.51}, "Lu": {"coordination": 4.0, "bond_A": 2.094, "bader_charge_e": 1.92}, "N": {"coordination": 3.0, "bond_A": 1.795, "bader_charge_e": -2.41}}, "mean_stress_in_the_plane_GPa": -41.8}, "r²SCAN": {"a_A": 3.115, "c_A": 5.052}, "PBEsol": {"a_A": 3.118, "c_A": 4.805}, "LDA": {"a_A": 3.093, "c_A": 4.725}, "gap_eV": {"r²SCAN+rVV10": 3.26, "r²SCAN": 3.19, "PBEsol": 2.56, "LDA": 2.42, "HSE06": 3.96}, "last_filled_and_first_empty_levels'_shifts_from_the_wurtzite_phase_eV": {"HSE06": [0.98, -0.13]}}}, "r²SCAN+rVV10_structure_of_the_wurtzite_phase": {"cell_A": [[9.332, 0.0, 0.0], [0.0, 10.776, 0.0], [0.0, 0.0, 10.335]], "fractional_positions": {"Al": "0.0020 0.0004 0.9984; 0.1631 0.2476 0.9976; 0.9979 0.1627 0.2462; 0.1622 0.4094 0.2455; 0.9940 0.0000 0.4987; 0.1565 0.2509 0.4958; 0.9975 0.1660 0.7484; 0.1616 0.4099 0.7530; 0.0060 0.5030 0.9943; 0.1589 0.7541 0.0040; 0.0027 0.6733 0.2474; 0.1601 0.9245 0.2459; 0.9955 0.5008 0.5067; 0.1555 0.7559 0.4988; 0.9964 0.6678 0.7490; 0.1566 0.9201 0.7537; 0.3291 0.9991 0.9988; 0.4990 0.2510 0.0052; 0.3297 0.1725 0.2438; 0.5076 0.4040 0.2467; 0.5058 0.2461 0.4920; 0.3288 0.1606 0.7522; 0.3293 0.4915 0.0134; 0.5000 0.7513 0.9988; 0.5017 0.9259 0.2533; 0.5069 0.7540 0.5092; 0.5010 0.9193 0.7508; 0.8335 0.2526 0.9923; 0.6706 0.1622 0.2551; 0.6737 0.9973 0.4994; 0.8336 0.2485 0.5060; 0.6678 0.1626 0.7421; 0.8392 0.4178 0.7508; 0.6672 0.5013 0.9985; 0.8412 0.7496 0.9942; 0.8405 0.9188 0.2537; 0.6740 0.4996 0.5109; 0.8354 0.7490 0.5070; 0.6737 0.6713 0.7508; 0.8386 0.9155 0.7457", "Lu": "0.3310 0.0049 0.4983; 0.5051 0.4019 0.7558; 0.3301 0.6709 0.2398; 0.3311 0.4932 0.4868; 0.3266 0.6716 0.7583; 0.6688 0.0026 0.0002; 0.8432 0.4135 0.2531; 0.6700 0.6737 0.2537", "N": "0.9980 0.0036 0.1830; 0.1592 0.2466 0.1816; 0.9944 0.1639 0.4348; 0.1361 0.4085 0.4257; 0.9978 0.0045 0.6838; 0.1637 0.2458 0.6853; 0.9985 0.1655 0.9332; 0.1668 0.4122 0.9380; 0.0219 0.5142 0.1754; 0.1491 0.7672 0.1821; 0.9961 0.6635 0.4356; 0.1461 0.9144 0.4270; 0.0038 0.5009 0.6920; 0.1441 0.7627 0.6808; 0.0041 0.6658 0.9318; 0.1648 0.9173 0.9388; 0.3314 0.0049 0.1910; 0.5052 0.2391 0.1878; 0.3292 0.1917 0.4250; 0.5285 0.4078 0.4317; 0.3272 0.9948 0.7055; 0.4955 0.2212 0.6717; 0.3331 0.1678 0.9396; 0.4968 0.4175 0.9603; 0.3354 0.4745 0.1989; 0.5035 0.7752 0.1741; 0.3325 0.6880 0.4531; 0.5173 0.9114 0.4348; 0.3203 0.4889 0.6906; 0.5159 0.7585 0.6896; 0.3285 0.6615 0.9733; 0.4837 0.9100 0.9306; 0.6722 0.9993 0.2077; 0.8318 0.2321 0.1754; 0.6728 0.1632 0.4398; 0.8340 0.4146 0.4616; 0.6712 0.9972 0.6893; 0.8331 0.2505 0.6902; 0.6625 0.1876 0.9229; 0.8375 0.4202 0.9391; 0.6574 0.4940 0.1774; 0.8505 0.7612 0.1769; 0.6687 0.6645 0.4612; 0.8352 0.9117 0.4402; 0.6817 0.5076 0.6931; 0.8363 0.7514 0.6896; 0.6685 0.6688 0.9389; 0.8512 0.9099 0.9270"}}, "run_times": ["one phase's search with PET-MAD, and its r²SCAN+rVV10 relaxations in our DFT code (96 atoms): 242 s on 4 vCPUs (AMD EPYC).", "one phase's search with PET-MAD, and its r²SCAN+rVV10 relaxations in our DFT code (96 atoms): 133 s on 8 vCPUs (AMD EPYC).", "one phase's r²SCAN+rVV10 relaxations in our DFT code as a clamped film, with starts and steps from PET-MAD (96 atoms): 162 s on 8 vCPUs (Intel Xeon).", "one route's r²SCAN+rVV10 relaxations and elastic bands in our DFT code, with starts and steps from PET-MAD (96 atoms): 3,449 s on 8 vCPUs (Intel Xeon).", "r²SCAN+rVV10 single points in our DFT code, with a search for lower electronic states and Bader charges (96 atoms): 521 s on 8 vCPUs (Intel Xeon).", "the phases, bands and saddle relaxed again in r²SCAN, in our DFT code, with steps from PET-MAD (96 atoms): 1,191 s on 8 vCPUs (AMD EPYC).", "r²SCAN single points in our DFT code, with a search for lower electronic states (96 atoms): 134 s on 8 vCPUs (AMD EPYC).", "the phases, bands and saddle relaxed again in PBEsol, in our DFT code, with steps from PET-MAD (96 atoms): 844 s on 8 vCPUs (Intel Xeon).", "PBEsol single points in our DFT code, with a search for lower electronic states (96 atoms): 136 s on 8 vCPUs (Intel Xeon).", "the phases, bands and saddle relaxed again in LDA, in our DFT code, with steps from PET-MAD (96 atoms): 958 s on 8 vCPUs (Intel Xeon).", "LDA single points in our DFT code, with a search for lower electronic states (96 atoms): 76 s on 8 vCPUs (Intel Xeon).", "HSE06 single points in our DFT code, with a search for lower electronic states (96 atoms): 26 s on one H100."]}